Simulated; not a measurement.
{"molecule": "Mo(OH)3", "what": "How trihydroxomolybdenum ionises, takes up an electron and breaks into ions, in the gas", "formula": "H3MoO3", "ligands": {"OH": "hydroxo"}, "about": "Each species is calculated as one molecule in vacuum, in its lowest form found. Molecules are chosen to fill series, and some have never been made.", "series": ["The ions of M(OH)3, in the gas", "The ions of MoX3, in the gas", "The ions of MoCp₃₋ₙ(OH)ₙ, in the gas", "The ions of MoF₃₋ₙ(OH)ₙ, in the gas", "The ions of MoCl₃₋ₙ(OH)ₙ, in the gas", "The ions of Mo(OH)ₙ, in the gas", "Ions by the loss of OH from M(OH)3, in the gas", "Ions by the loss of X from MoX3, in the gas", "Ions by the loss of OH from MoCp₃₋ₙ(OH)ₙ, in the gas", "Ions by the loss of OH from Mo(OH)ₙ, in the gas"], "method": {"program": "PySCF 2.15.1, with density fitting. Our own code converges most of its orbitals, by direct minimisation, moves the atoms, and does some of its sums in a faster order.", "structures": "Relaxed in ωB97X-D3(BJ) and def2-TZVP (def2-SVP on C and H past 12 atoms), with core potentials beyond Kr, and with diffuse s and p functions for an anion. Differences of its forces gave the harmonic vibrations. Hirshfeld's charges and spins rest on spherical, spin-restricted Hartree–Fock atoms in their ground configurations, with fractional fillings.", "search": "A neutral's shapes, conformers and spins were searched with the learned potential OrbMol-v2, and then with DFT. Each ion was relaxed in its likely spins, first in def2-SVP, from the neutral's structure, from forms that the potential proposed and, with up to 8 atoms, from stretched and bent ones. It's the lowest form that any start reached, even if its bonds changed. Other isomers weren't searched for, and may lie lower.", "energies": "Differences of single points on those structures, with all electrons and scalar relativity (X2C), in x2c-TZVPPall with diffuse s, p and d functions (on H, x2c-TZVPall with a diffuse s). Each electronic state is the lowest found in ωB97X-D3(BJ), and the other methods start from it. Open shells are unrestricted, and so is a singlet where that was found to lower it. The main method is ωB97M-V, whose VV10 term is added after convergence, and B2GP-PLYP is a double hybrid. Each species has the spin that is lowest in ωB97M-V, unless all three other functionals put another lower. PBE0, and r²SCAN more so, tend to spread a hole or an extra electron too widely, which makes such ions too stable. An anion counts only if it holds its electron, in ωB97M-V and at its own structure, since the energy of one that doesn't depends on the basis.", "CCSD(T)": "On BHandHLYP's determinant of the same state, in x2c-QZVPPall with diffuse s to f functions (on H, x2c-TZVPPall with diffuse s and p). The empty orbitals are cut to the natural ones with fillings over about 10⁻⁴, and MP2 adds the rest. The valence is correlated, with the outer core of groups 1 to 12 and the filled d shell of groups 13 and 14. It isn't extrapolated to a complete basis.", "shared_terms": "Every method's value includes the same spin–orbit shift, from two-component X2C with Boettger's screening, in a split-valence basis, with 30% exact and 70% non-collinear Slater exchange, whose spin part is scaled where a transition metal's spin would otherwise change. In tests that scaling itself lowered a state by up to 0.14 eV (2% of an ionisation energy), and which states had it isn't recorded. The shift can also miss much of a degenerate level's lowering, which matters most in small radicals of heavy metals. Adiabatic values and thresholds are for 0 K, with the same unscaled zero-point energies. Vertical ones have none. An affinity is positive where the anion lies below the neutral.", "neutrals_whose_search_was_refined_in_PBE0-D3(BJ)_in_dft": ["Mo(OH)3", "OH"]}, "checks_against_measurements": ["On 24 measured vertical ionisation energies of transition metals' compounds (d⁰ and d¹⁰ halides and oxides, metallocenes and two carbonyls), ωB97M-V is off by a mean of 0.22 eV (2.3%), which passes the limit of 5% that was set beforehand, as do its trends. It had no case like this one, so this counts as unchecked.", "On 23 measured adiabatic ionisation energies of transition metals' compounds (small oxides, carbonyls, Cp compounds and three monofluorides), ωB97M-V is off by a mean of 0.22 eV (2.9%), which passes the limit of 5% that was set beforehand, as do its trends. It had no case like this one, so this counts as unchecked.", "On 36 measured adiabatic electron affinities of transition metals' compounds (mostly oxides and carbonyls, with only two halides), ωB97M-V is off by a mean of 0.20 eV (9.8%), which passes the limit of 12% that was set beforehand, as do its trends. It had no case like this one, so this counts as unchecked.", "On 14 measured vertical detachment energies (two thirds of them of metal halides' closed-shell anions), ωB97M-V is off by a mean of 0.13 eV (2.7%), but that is too few to judge. It gave no value for 1 more. Its mean signed error is -2.0%, and its largest is 0.22 eV. Its differences between related molecules are 17% off, and 5 of the 5 that are clearly not zero have the right sign. The other methods' mean errors are PBE0-D3(BJ) 11.1% on 14, r²SCAN-D4 15.0% on 14, B2GP-PLYP-D3(BJ) 5.4% on 14, CCSD(T) 1.2% on 14.", "On 16 measured thresholds of dissociative ionisation (of halomethanes, three hydrides and three carbonyls), ωB97M-V is off by a mean of 0.25 eV (2.1%), which passes the limit of 3% that was set beforehand, as do its trends. It had no case like this one, so this counts as unchecked.", "Vertical affinities and the other thresholds have no check of their own."], "check_of_the_search": "120 of these molecules, of up to 25 atoms, were drawn at random and calculated again from other starts, with twice the search. Of 63 main-group ones, 59 kept their ionisation energies and adiabatic affinity within 0.05 eV (about 0.5% of an ionisation energy), and in 1 a value changed by over 0.2 eV or only one search found the ion. Of 57 with a transition metal, 54 kept their ionisation energies and adiabatic affinity within 0.05 eV (about 0.5% of an ionisation energy), and in none a value changed by over 0.2 eV or only one search found the ion.", "check_in_a_second_code": "Psi4 1.11 repeated ωB97M-V's single points for 56 small molecules drawn at random, from its own first guess and with no search for the electronic state. Of 99 adiabatic ionisation energies and affinities, 88 agree within 0.02 eV (about 0.2% of an ionisation energy, or 1% of an affinity), and 9 differ by over 0.1 eV. In 8 of those Psi4's total energies are the higher, as they would be if it stopped in a higher state. The median difference is 0.3 meV. ", "doubts": ["Some of these results are doubtful; see the notes after them."], "ionisation": {"vertical_ionisation_energy": {"eV": {"ωB97M-V": 8.4, "PBE0-D3(BJ)": 8.37, "r²SCAN-D4": 8.14, "B2GP-PLYP-D3(BJ)": 8.31, "CCSD(T)": 8.4}, "agreement": "They agree on its sign, and span 0.26 eV (3% of ωB97M-V's).", "of_which_eV": {"spin–orbit": -0.02}}, "adiabatic_ionisation_energy": {"eV": {"ωB97M-V": 7.51, "PBE0-D3(BJ)": 7.5, "r²SCAN-D4": 7.37, "B2GP-PLYP-D3(BJ)": 7.42, "CCSD(T)": 7.53}, "agreement": "They agree on its sign, and span 0.16 eV (2% of ωB97M-V's).", "of_which_eV": {"zero-point": -0.02, "spin–orbit": 0.0}}, "the_ion's_relaxation_from_the_neutral's_structure_in_ωB97M-V_eV": -0.88, "the_orbital_that_is_emptied_in_ωB97M-V": {"percent_on": {"Mo 4d": 73, "O 2p": 16, "Mo 5s": 5}, "rms_radius_Å": 1.4, "without_that_electron_it_is_a": "triplet"}}, "attachment": {"vertical_electron_affinity": {"eV": {"ωB97M-V": 0.51, "PBE0-D3(BJ)": 0.43, "r²SCAN-D4": 0.46, "B2GP-PLYP-D3(BJ)": 0.43, "CCSD(T)": 0.61}, "agreement": "They agree on its sign, and span 0.18 eV (35% of ωB97M-V's).", "of_which_eV": {"spin–orbit": 0.0}}, "adiabatic_electron_affinity": {"eV": {"ωB97M-V": 0.73, "PBE0-D3(BJ)": 0.65, "r²SCAN-D4": 0.72, "B2GP-PLYP-D3(BJ)": 0.68, "CCSD(T)": 0.85}, "agreement": "They agree on its sign, and span 0.20 eV (27% of ωB97M-V's).", "of_which_eV": {"zero-point": 0.02, "spin–orbit": 0.0}}, "anion's_vertical_detachment_energy": {"eV": {"ωB97M-V": 0.89, "PBE0-D3(BJ)": 0.79, "r²SCAN-D4": 0.81, "B2GP-PLYP-D3(BJ)": 0.82, "CCSD(T)": 0.97}, "agreement": "They agree on its sign, and span 0.18 eV (20% of ωB97M-V's).", "of_which_eV": {"spin–orbit": 0.0}}, "the_ion's_relaxation_from_the_neutral's_structure_in_ωB97M-V_eV": -0.2, "the_extra_electron's_orbital_in_the_relaxed_anion_in_ωB97M-V": {"percent_on": {"Mo 4d": 45, "Mo 5s": 44, "beyond the free atoms' filled and partly filled shells": 6}, "rms_radius_Å": 2.3, "without_that_electron_it_is_a": "quartet"}}, "breaking": {"a_threshold_is": "The least energy that an electron has to bring, for two parts at rest in their lowest forms. An ion can appear later than that, since no barrier or rate of breaking is calculated, and attachment happens only at the molecule's resonances, which aren't calculated either. A negative threshold means that the step gives out energy. To break a bond into neutrals or an ion pair, an electron usually has to excite the molecule first, which can take several eV more than the energy given. Only the breaks that are listed were calculated, and another, such as one within a ligand or the loss of H2 or HX, may need less.", "breaks": [{"parts": [{"species": "Mo(OH)2", "name": "dihydroxomolybdenum", "spins": {"Mo(OH)2": "quintet", "Mo(OH)2⁺": "quartet", "Mo(OH)2⁻": "quartet"}, "in_ωB97M-V_eV": {"adiabatic ionisation energy": 7.06, "adiabatic electron affinity": 0.84}}, {"species": "OH", "name": "hydroxyl radical", "spins": {"OH": "doublet", "OH⁺": "triplet", "OH⁻": "singlet"}, "in_ωB97M-V_eV": {"adiabatic ionisation energy": 12.98, "adiabatic electron affinity": 1.7}}], "thresholds": [{"bond dissociation energy at 0 K": "Mo(OH)3 → Mo(OH)2 + OH", "eV": {"ωB97M-V": 4.45, "PBE0-D3(BJ)": 4.35, "r²SCAN-D4": 4.4, "B2GP-PLYP-D3(BJ)": 4.47, "CCSD(T)": 4.45}, "agreement": "They agree on its sign, and span 0.12 eV (3% of ωB97M-V's).", "of_which_eV": {"zero-point": -0.15, "spin–orbit": 0.0}}, {"dissociative ionisation": "e⁻ + Mo(OH)3 → Mo(OH)2⁺ + OH + 2 e⁻", "eV": {"ωB97M-V": 11.51, "PBE0-D3(BJ)": 11.43, "r²SCAN-D4": 11.42, "B2GP-PLYP-D3(BJ)": 11.43, "CCSD(T)": 11.47}, "agreement": "They agree on its sign, and span 0.09 eV (1% of ωB97M-V's).", "of_which_eV": {"zero-point": -0.12, "spin–orbit": 0.0}, "dissociation_energy_of_Mo(OH)3⁺_into_these_in_ωB97M-V_eV": 3.99}, {"dissociative ionisation": "e⁻ + Mo(OH)3 → Mo(OH)2 + OH⁺ + 2 e⁻", "eV": {"ωB97M-V": 17.42, "PBE0-D3(BJ)": 17.31, "r²SCAN-D4": 17.39, "B2GP-PLYP-D3(BJ)": 17.4, "CCSD(T)": 17.38}, "agreement": "They agree on its sign, and span 0.11 eV (1% of ωB97M-V's).", "of_which_eV": {"zero-point": -0.19, "spin–orbit": 0.0}, "dissociation_energy_of_Mo(OH)3⁺_into_these_in_ωB97M-V_eV": 9.91}, {"dissociative attachment": "e⁻ + Mo(OH)3 → Mo(OH)2⁻ + OH", "eV": {"ωB97M-V": 3.61, "PBE0-D3(BJ)": 3.76, "r²SCAN-D4": 3.88, "B2GP-PLYP-D3(BJ)": 3.75, "CCSD(T)": 3.59}, "agreement": "They agree on its sign, and span 0.29 eV (8% of ωB97M-V's).", "of_which_eV": {"zero-point": -0.17, "spin–orbit": 0.0}, "dissociation_energy_of_Mo(OH)3⁻_into_these_in_ωB97M-V_eV": 4.34}, {"dissociative attachment": "e⁻ + Mo(OH)3 → Mo(OH)2 + OH⁻", "eV": {"ωB97M-V": 2.74, "PBE0-D3(BJ)": 2.77, "r²SCAN-D4": 2.79, "B2GP-PLYP-D3(BJ)": 2.73, "CCSD(T)": 2.67}, "agreement": "They agree on its sign, and span 0.12 eV (4% of ωB97M-V's).", "of_which_eV": {"zero-point": -0.14, "spin–orbit": 0.0}, "dissociation_energy_of_Mo(OH)3⁻_into_these_in_ωB97M-V_eV": 3.47}, {"ion pair": "e⁻ + Mo(OH)3 → Mo(OH)2⁺ + OH⁻ + e⁻", "eV": {"ωB97M-V": 9.8, "PBE0-D3(BJ)": 9.85, "r²SCAN-D4": 9.8, "B2GP-PLYP-D3(BJ)": 9.69, "CCSD(T)": 9.69}, "agreement": "They agree on its sign, and span 0.16 eV (2% of ωB97M-V's).", "of_which_eV": {"zero-point": -0.11, "spin–orbit": 0.0}}]}], "notes": ["In ωB97M-V the lowest dissociative ionisation here is e⁻ + Mo(OH)3 → Mo(OH)2⁺ + OH + 2 e⁻, at 11.51 eV. It's the lowest in the other methods too.", "In ωB97M-V the lowest dissociative attachment here is e⁻ + Mo(OH)3 → Mo(OH)2 + OH⁻, at 2.74 eV. It's the lowest in the other methods too."]}, "structures": [{"species": "Mo(OH)3", "spin": "quartet", "⟨S²⟩_in_ωB97M-V": 3.76, "spins_relaxed": ["doublet", "quartet"], "electronic_energies_of_other_low_spins_over_this_one_eV": {"doublet": {"ωB97M-V": 0.56, "PBE0-D3(BJ)": 0.64, "r²SCAN-D4": 0.53, "B2GP-PLYP-D3(BJ)": 0.62, "note": "This is a mixture of spins (⟨S²⟩ is 1.55 in ωB97M-V), so the pure doublet's gap may differ much."}}, "in_ωB97X-D3(BJ)": {"parts": [{"part": "Mo", "count": 1, "Hirshfeld_charge_e": 0.69, "Hirshfeld_spin": 2.72}, {"part": "OH", "count": 3, "distances_Å": {"Mo–O": 1.899}, "Hirshfeld_charge_e": -0.23, "Hirshfeld_spin": 0.09}], "angles_degrees": {"O–Mo–O": [120]}, "zero_point_energy_eV": 1.079, "harmonic_wavenumbers_cm⁻¹": "149 180 181 376 397 429 662 673 678 690 695 696 3862 3867 3870", "atoms_Å": "Mo 0.000 0.000 0.000; O -0.396 -1.153 1.455; H 0.021 -1.068 2.317; O 1.494 -0.363 -1.116; H 1.426 -0.917 -1.900; O -1.106 1.501 -0.362; H -0.898 2.388 -0.055"}}, {"species": "Mo(OH)3⁺", "spin": "triplet", "⟨S²⟩_in_ωB97M-V": 2.01, "spins_relaxed": ["singlet", "triplet", "quintet"], "electronic_energies_of_other_low_spins_over_this_one_eV": {"singlet": {"ωB97M-V": 0.06, "PBE0-D3(BJ)": 0.26, "r²SCAN-D4": 0.28, "B2GP-PLYP-D3(BJ)": 0.12}}, "starts_relaxed": {"by the learned potential": 60, "by DFT": 13}, "in_ωB97X-D3(BJ)": {"parts": [{"part": "Mo", "count": 1, "Hirshfeld_charge_e": 1.09, "Hirshfeld_spin": 1.81}, {"part": "OH", "count": 1, "distances_Å": {"Mo–O": 1.826}, "Hirshfeld_charge_e": -0.06, "Hirshfeld_spin": 0.13}, {"part": "OH", "count": 2, "distances_Å": {"Mo–O": 1.79}, "Hirshfeld_charge_e": -0.02, "Hirshfeld_spin": 0.03}], "angles_degrees": {"O–Mo–O": [111, 138]}, "zero_point_energy_eV": 1.059, "harmonic_wavenumbers_cm⁻¹": "68 187 196 266 349 382 453 480 681 809 848 860 3794 3844 3860", "atoms_Å": "Mo 0.000 0.000 0.000; O -0.282 -0.960 1.527; H 0.189 -0.930 2.372; O 1.225 -0.801 -1.030; H 1.948 -1.002 -1.636; O -0.879 1.557 0.064; H -1.161 2.477 -0.013"}}, {"species": "Mo(OH)3⁻", "spin": "triplet", "⟨S²⟩_in_ωB97M-V": 2.1, "spins_relaxed": ["singlet", "triplet", "quintet"], "electronic_energies_of_other_low_spins_over_this_one_eV": {"singlet": {"ωB97M-V": 0.46, "PBE0-D3(BJ)": 0.49, "r²SCAN-D4": 0.47, "B2GP-PLYP-D3(BJ)": 0.36, "note": "This is a mixture of spins (⟨S²⟩ is 1.00 in ωB97M-V), so the pure singlet's gap may differ much. It's probably about twice as large."}}, "starts_relaxed": {"by the learned potential": 84, "by DFT": 19}, "in_ωB97X-D3(BJ)": {"parts": [{"part": "Mo", "count": 1, "Hirshfeld_charge_e": 0.08, "Hirshfeld_spin": 1.88}, {"part": "OH", "count": 3, "distances_Å": {"Mo–O": 1.934}, "Hirshfeld_charge_e": -0.36, "Hirshfeld_spin": 0.04}], "angles_degrees": {"O–Mo–O": [120]}, "zero_point_energy_eV": 1.057, "harmonic_wavenumbers_cm⁻¹": "170 171 172 429 467 469 603 604 607 685 687 699 3754 3756 3770", "atoms_Å": "Mo 0.000 0.000 0.000; O -0.009 1.925 -0.185; H -0.414 2.143 -1.036; O -1.455 -0.885 0.913; H -2.108 -1.147 0.250; O 1.546 -1.019 -0.556; H 1.403 -1.313 -1.465"}}], "notes_on_the_results": {"doubts": ["The singlet of Mo(OH)3⁺ lies too close to its triplet to be sure of its spin.", "In the reference determinant of CCSD(T), Mo(OH)3⁻ is a mixture of spins (⟨S²⟩ is 2.20, against 2.00 for a pure triplet), which makes CCSD(T) and B2GP-PLYP-D3(BJ) less sure.", "In the reference determinant of B2GP-PLYP-D3(BJ), Mo(OH)2⁻ is a mixture of spins (⟨S²⟩ is 4.06, against 3.75 for a pure quartet), which makes B2GP-PLYP-D3(BJ) less sure.", "In the reference determinant of CCSD(T), Mo(OH)3⁻ at the neutral's structure is a mixture of spins (⟨S²⟩ is 2.28, against 2.00 for a pure triplet), which makes CCSD(T) and B2GP-PLYP-D3(BJ) less sure."]}, "run_times": ["ωB97X-D3(BJ) relaxations of a neutral species, with its vibrations, and its single points in four functionals and with spin–orbit coupling, and its ions at that structure, its Hartree–Fock orbitals and its dipole in small fields, in PySCF, 3 runs (2 to 7 atoms): 21 to 886 s each on 4 vCPUs (AMD EPYC).", "CCSD(T) in a quadruple-zeta basis, in PySCF, 6 runs (7 atoms): 243 to 1,153 s each on 16 vCPUs (AMD EPYC, Intel Xeon).", "search over the ions' shapes, conformers and spins, with the learned potential OrbMol-v2, 2 runs (5 to 7 atoms): 52 to 66 s each on 4 vCPUs (AMD EPYC, Intel Xeon).", "ωB97X-D3(BJ) relaxations of a cation, with its vibrations, and its single points in four functionals and with spin–orbit coupling, in PySCF, 3 runs (2 to 7 atoms): 16 to 909 s each on 4 vCPUs (AMD EPYC).", "ωB97X-D3(BJ) relaxations of an anion, with its vibrations, and its single points in four functionals and with spin–orbit coupling, in PySCF, 3 runs (2 to 7 atoms): 16 to 1,356 s each on 4 vCPUs (AMD EPYC, Intel Xeon).", "search over shapes, conformers and spins, with the learned potential OrbMol-v2 (5 atoms): 41 s on 4 vCPUs (AMD EPYC).", "CCSD(T) in a quadruple-zeta basis, in PySCF, 6 runs (5 atoms): 138 to 569 s each on 8 vCPUs (AMD EPYC, Intel Xeon).", "CCSD(T) in a quadruple-zeta basis, in PySCF, 3 runs (2 atoms): 8 s each on 4 vCPUs (AMD EPYC)."]}